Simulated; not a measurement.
{"formula": "La3SmN4", "space_group": "P2/c", "property": "band gap", "method": {"name": "HSE06, without phonons or spin–orbit coupling", "program": "our DFT code", "known_error": "In our tests on six semiconductors with 4f electrons in the core, HSE06's gap was narrower than the measured one, mostly an edge of absorption, by 0.35 eV on average and by up to 0.6."}, "notes": ["HSE06's band edges were sought on its k-mesh, at points where the ground state's bands lie at or near their edges, and where its own levels pointed to a narrower gap. So a place that symmetry doesn't fix is usually taken from those bands, and is only rough.", "Real 4f levels can lie within the gap, and absorb light below it.", "Coordinates of k are in the reciprocal axes of the conventional cell.", "The remaining notes are on the crystal's structure and ground state.", "Sm is calculated as trivalent, with its 4f electrons held in the core, so their moment and levels are left out. Its PAW file is pslibrary's, regenerated with an added f projector that was set by agreement with VASP.", "Sm's empty 4f level may really lie below the conduction band, and narrow the gap."], "structure": {"cell": {"a": 6.42, "b": 7.418, "c": 6.417, "beta": 109.46}, "sites": [["La", "2e", 0, 0.1237, 0.25], ["La", "2e", 0, 0.629, 0.25], ["La", "2f", 0.5, 0.3713, 0.25], ["Sm", "2f", 0.5, 0.8748, 0.25], ["N", "4g", 0.2518, 0.3636, 0.5064], ["N", "4g", 0.2575, 0.1265, 0.9973]], "relaxed_in": "r²SCAN", "starting_structure": "a calculated one from the Alexandria database"}, "values": {"band_gap_eV": 0.82, "gap_type": "indirect", "valence_top_at": "Γ", "conduction_bottom_at": "near k = (0.52, 0.02, −0.47)", "least_direct_gap_eV": 0.86, "least_direct_gap_at": "near k = (0.54, 0, −0.46)"}, "ground_state": {"method": "r²SCAN", "program": "our DFT code", "energy_above_hull_meV_per_atom": 21, "band_gap_eV": 0.37, "magnetic_order_without_4f_moments": "none"}, "run_times": {"this_property": ["Our DFT code, HSE06 single point with band energies (16 atoms, 60 k-points, bands at 8 k-points): 5.0 min on 16 vCPUs (AMD EPYC)."]}}